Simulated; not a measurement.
{"formula": "Ca4P6N12S", "space_group": "I-43m", "property": "band gap under pressure", "method": {"name": "r²SCAN, from cells of slightly less and more volume with the shape and atoms relaxed, at 0 K", "program": "dft", "known_error": "In our tests of r²SCAN on nine mostly stiff crystals without moments, the gap's dE/d ln V was on average 1.0 eV from the measured one and its dE/dP 7 meV per GPa, though a soft crystal's error per GPa can be many times that."}, "notes": ["The remaining notes are on the crystal's structure and ground state.", "The gap in r²SCAN is typically 20 to 30% too narrow, by our tests."], "structure": {"cell": {"a": 8.662}, "sites": [["Ca", "8c", 0.1802, 0.1802, 0.1802], ["P", "12d", 0.25, 0.5, 0], ["N", "24g", 0.1503, 0.1503, 0.4497], ["S", "2a", 0, 0, 0]], "relaxed_in": "r²SCAN", "starting_structure": "a guess, made by putting other elements into another crystal's structure, and relaxing or resizing it with learned potentials"}, "values": {"gap_slope_with_pressure_meV_per_GPa": 31.3, "gap_slope_with_log_volume_eV": -4.64, "least_direct_gap_slope_with_log_volume_eV": -5.5, "hydrostatic_bulk_modulus_GPa": 148}, "ground_state": {"method": "r²SCAN", "program": "dft", "energy_above_hull_meV_per_atom": 1, "band_gap_eV": 4.71, "magnetic_order": "none"}, "notes_on_the_results": {"notes": ["With 2% less and more volume (steps of 0.02 in ln V), and the shape and atoms relaxed, the pressure changes by +3.07 and −2.85 GPa, which is a bulk modulus of 148 GPa.", "The r²SCAN gap changes by +92 meV when squeezed and by −93 meV when stretched, so dE/d ln V is −4.64 eV and dE/dP is 31.3 meV per GPa.", "The least direct gap changes by +109 meV when squeezed and by −111 meV when stretched, so its dE/d ln V is −5.50 eV and its dE/dP is 37.1 meV per GPa."]}, "run_times": {"this_property": ["r²SCAN relaxation in a fixed cell, 3 runs (23 atoms, 5×5×5 k-mesh): from 7 s (1 step) to 14 s (5 steps) on 16 vCPUs (AMD EPYC), summing to 34 s.", "r²SCAN single point with band energies, 3 runs (23 atoms, 3×3×3 k-mesh, bands at 10 k-points): 15 to 16 s each on 4 vCPUs (AMD EPYC), summing to 46 s.", "Together these used 12 vCPU-minutes."]}}